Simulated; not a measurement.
{"formula": "CaPt3P", "space_group": "P4/nmm", "property": "Bader charges", "method": {"name": "r²SCAN, with Bader's analysis of the density", "program": "our DFT code", "known_error": "In our tests on over 100 crystals, our DFT code's and VASP's mean charges of an element differed by 0.01 e in the median, and by about 0.3 e at most, in perchlorates, where our DFT code's match a calculation with all the electrons."}, "notes": ["Sites are numbered by element in the order of the structure's list, and are given only where an element's atoms differ by 0.05 e or more.", "A Bader charge is not an oxidation state: in a salt it's usually smaller, and in an alloy it also counts how the atoms share the space.", "Our own script averages the atoms' charges, and gives any maximum of the density on a bond between two like atoms of a non-metal or metalloid to those atoms.", "Electrons between the atoms, as in an electride, count as an atom's unless the density has a maximum there.", "The values leave out spin–orbit coupling."], "values": {"mean_charges_e": {"Ca": 1.47, "Pt": -0.51, "P": 0.05}, "charges_of_unlike_sites_e": {"Pt1": -0.78, "Pt2": -0.37}, "mean_basin_volumes_Å3": {"Ca": 12.4, "Pt": 20.6, "P": 13.8}}, "structure": {"origin_choice": 2, "cell": {"a": 5.692, "c": 5.431}, "sites": [["Ca", "2a", 0.75, 0.25, 0], ["Pt", "2c", 0.25, 0.25, 0.1369], ["Pt", "4e", 0, 0, 0.5], ["P", "2c", 0.25, 0.25, 0.7318]], "relaxed_in": "r²SCAN", "starting_structure": "a calculated one from the Materials Cloud three-dimensional crystals database, as copied in the data set Massive Atomic Diversity"}, "ground_state": {"method": "r²SCAN", "program": "our DFT code", "energy_above_hull_meV_per_atom": 0, "magnetic_order": "none"}, "notes_on_the_results": {"notes": ["The remaining notes are on the crystal's structure and ground state.", "An estimate puts this formula's other structure higher. It rests on a stored DFT result in VASP's r²SCAN, shifted by a fit to the scale of our DFT code's r²SCAN. Only the shift depends on a structure that a learned potential relaxed."]}, "run_times": {"this_property": ["Our DFT code, r²SCAN single point with Bader charges (10 atoms, 490 k-points): 15 s on 4 vCPUs (AMD EPYC)."]}}